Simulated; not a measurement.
{"formula": "IrSb3S6", "space_group": "P2_1/m", "property": "Mössbauer parameters", "of": {"nucleus": "121Sb"}, "method": {"name": "r²SCAN+rVV10", "program": "dft", "known_error": "In our tests its isomer shifts missed 16 measured ones by 0.5 mm/s on average, and its quadrupole couplings missed 83 measured ones of various elements, three of them Sb's, by 10% in the median."}, "notes": ["The parameters are for atoms at rest. Velocities are for the γ ray of 37.13 keV. The coupling is eQVzz, for the ground level's tabulated quadrupole moment Q of −543 mb (Stone, IAEA, INDC(NDS)-0833, 2021). A site's number counts its element's sites in the structure's order.", "The isomer shift is against InSb, from the density at the nucleus by a straight line that is fitted to the measured shifts of 16 sites. In our tests that line put InSb itself at +0.47 mm/s, and not at zero. How well it ranks similar crystals hasn't been tested.", "Spin–orbit coupling is left out, which can move the gradients at and beside Ir and Sb. In our tests it moved some heavy elements' by next to nothing, and Bi's in Bi₂Se₃ by over half.", "The remaining notes are on the crystal's structure and ground state.", "Without spin–orbit coupling, a narrow gap in r²SCAN+rVV10 of a compound of Sb, Te, Hg or Tl can be too wide as well as too narrow."], "values": {"sites": {"Sb1": {"isomer_shift_mm_per_s": -6.34, "quadrupole_coupling_mm_per_s": 9.63, "Vzz_1e21_V_per_m2": -22.0, "asymmetry": 0.12, "Vzz_axis": "towards a neighbouring S"}, "Sb2": {"isomer_shift_mm_per_s": -5.74, "quadrupole_coupling_mm_per_s": 13.37, "Vzz_1e21_V_per_m2": -30.5, "asymmetry": 0.53, "Vzz_axis": "at 56° to its shortest bond (to S)"}, "Sb3": {"isomer_shift_mm_per_s": -5.12, "quadrupole_coupling_mm_per_s": 8.2, "Vzz_1e21_V_per_m2": -18.7, "asymmetry": 0.0, "Vzz_axis": "at 56° to its shortest bond (to S)"}}, "mean_isomer_shift_mm_per_s": -5.73}, "structure": {"cell": {"a": 8.81, "b": 3.704, "c": 13.868, "beta": 92.99}, "sites": [["Ir", "2e", 0.1659, 0.25, 0.0427], ["Sb", "2e", 0.3196, 0.25, 0.5308], ["Sb", "2e", 0.4943, 0.25, 0.8523], ["Sb", "2e", 0.9654, 0.25, 0.2831], ["S", "2e", 0.3201, 0.25, 0.1878], ["S", "2e", 0.5873, 0.25, 0.5921], ["S", "2e", 0.6763, 0.25, 0.0049], ["S", "2e", 0.692, 0.25, 0.3196], ["S", "2e", 0.9578, 0.25, 0.6038], ["S", "2e", 0.9874, 0.25, 0.9098]], "relaxed_in": "r²SCAN+rVV10", "starting_structure": "a calculated one from the Alexandria database"}, "ground_state": {"method": "r²SCAN+rVV10", "program": "dft", "energy_above_hull_meV_per_atom": 60, "magnetic_order": "none"}, "notes_on_the_results": {"notes": ["By Löwdin's projections, Sb1's valence shell holds 1.88 s and 2.38 p electrons, of which the p orbital along the axis of Vzz holds 0.89 electrons, and the two across it 0.75 each on average; Sb2's valence shell holds 1.87 s and 2.40 p electrons, of which the p orbital along the axis of Vzz holds 0.96 electrons, and the two across it 0.72 each on average; Sb3's valence shell holds 1.83 s and 2.44 p electrons, of which the p orbital along the axis of Vzz holds 0.95 electrons, and the two across it 0.74 each on average. These counts move charge from anions to cations, so they compare only between sites with like neighbours, and to about 0.03 electron. In our tests such counts followed large changes of a gradient, but not always those of about 10%. In a few test crystals an s electron was worth about −19 mm/s of shift, and a p electron +1."]}, "run_times": {"this_property": ["r²SCAN+rVV10 single point with electric field gradients (20 atoms, 84 k-points): 13 s on 16 vCPUs (AMD EPYC).", "r²SCAN+rVV10 single point (20 atoms, 84 k-points): 17 s on 16 vCPUs (AMD EPYC).", "Together these used 8.0 vCPU-minutes."]}}